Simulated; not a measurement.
{"material": "Ca(001) on ScB₂(10−11) (aluminium diboride structure)", "family": "metal films on borides", "design": {"metal": "Ca(001)", "substrate": "ScB2(10-11)"}, "interface": "Ca(001) on ScB₂(10−11) (aluminium diboride structure)", "metal_structure": "fcc", "model": "A clean film on a clean face, at 0 K. It is strained to a common cell with at least six of its atoms to a layer, and never to a smaller one or a multiple of that, even where the two lattices match, so it usually meets the face at many different sites. The work of adhesion is the work to part them, or twice the metal's surface energy if that is less. The contact angle follows from it by the Young–Dupré equation.", "method": "r²SCAN+rVV10 with PAW at 450 eV, in the DFT code. The learned potential PET-MAD searched for the face's reconstruction and the film's placing, and DFT relaxed the lowest that it found, with the ceramic's lower half held and the film's outer layers rigid. There is no dipole correction. Each material's crystal and surface energy, and an insulator's band edges, were calculated once beforehand, and aren't among this design's timed runs.", "check_against_measurements": {"summary": "The work of adhesion was compared with published wetting, mostly read at second hand (Samsonov 1973, Passerone 2006 and 2007, and others). Nearly all is of liquid drops, whose works were divided by 0.78, the median ratio of the liquids' measured tensions to the calculated surface energies. On 18 pairs, changes were 1.21 J/m² off, against 1.36 for predicting none. All 18 were calculated to wet fully, though 13 were measured at over 90°, perhaps on oxidised faces. Each value is then twice the metal's surface energy, whatever the substrate. With one disputed pair, Cu on TiB₂, the method is no better than predicting no change. The height is unchecked. Those pairs are all on TiB₂, ZrB₂ and HfB₂, so the other borides are unchecked, as are films of Sb, Bi and compounds.", "properties": {"work of adhesion": {"bar": "missed, with an error in a change of 1.21 J/m² where at most 0.45 was allowed, and 55% of signs right where 80% were needed", "least_change_taken_as_resolved": "1.3 J/m²"}}}, "caution": "Some of these results are doubtful; see the notes after them.", "work_of_adhesion_J_per_m2": 1.1, "work_to_part_J_per_m2": 1.73, "work_to_part_before_sides_relax_J_per_m2": 2.33, "work_to_part_by_PET_MAD_J_per_m2": 1.67, "given_back_as_sides_relax_J_per_m2": {"film": 0.49, "ceramic": 0.12}, "contact_angle_degrees": 0, "metal_surface_energy_J_per_m2": 0.55, "ceramic_surface_energy_mean_of_both_faces_J_per_m2": 2.68, "first_layer_above_highest_ceramic_atom_angstrom": 2.2, "first_layer_to_nearest_ceramic_atom": {"Ca–B": {"least_angstrom": 2.6, "mean_angstrom": 2.66, "film_atoms": 8, "film_atoms_near_the_least": 8, "near_means_within_angstrom": 0.35}, "Ca–Sc": {"least_angstrom": 3.06, "mean_angstrom": 3.27, "film_atoms": 8, "film_atoms_near_the_least": 8, "near_means_within_angstrom": 0.35}}, "in_the_top_angstrom_of_a_cell_of_the_bare_face": "2 B and 1 Sc", "area_angstrom2": 125.6, "film_principal_strains": [0.0405, -0.0195], "angle_as_laid_between_film_shortest_in_plane_bond_and_face_shortest_repeat_degrees": 35.3, "k_mesh": [3, 2, 1], "crystals": ["ScB₂ is indexed in P6/mmm, with a = 3.139 Å, c = 3.518 Å, as DFT relaxed it. It started from the Crystallography Open Database's entry 1510831, which PET-MAD relaxed first."], "structure_relaxed_by_PET_MAD": {"cell_angstrom": [[6.805, -5.921, 0.0], [11.009, 8.881, 0.0], [0.0, 0.0, 28.885]], "elements": ["B", "B", "B", "B", "B", "B", "B", "B", "B", "Sc", "Sc", "Sc", "Sc", "Sc", "Sc", "Sc", "Sc", "Sc", "B", "B", "B", "B", "B", "B", "B", "B", "B", "B", "B", "B", "B", "B", "B", "B", "B", "B", "Sc", "Sc", "Sc", "Sc", "Sc", "Sc", "Sc", "Sc", "Sc", "B", "B", "B", "B", "B", "B", "B", "B", "B", "B", "B", "B", "B", "B", "B", "B", "B", "B", "Sc", "Sc", "Sc", "Sc", "Sc", "Sc", "Sc", "Sc", "Sc", "B", "B", "B", "B", "B", "B", "B", "B", "B", "B", "B", "B", "B", "B", "B", "B", "B", "B", "Sc", "Sc", "Sc", "Sc", "Sc", "Sc", "Sc", "Sc", "Sc", "B", "B", "B", "B", "B", "B", "B", "B", "B", "Ca", "Ca", "Ca", "Ca", "Ca", "Ca", "Ca", "Ca", "Ca", "Ca", "Ca", "Ca", "Ca", "Ca", "Ca", "Ca", "Ca", "Ca", "Ca", "Ca", "Ca", "Ca", "Ca", "Ca", "Ca", "Ca", "Ca", "Ca", "Ca", "Ca", "Ca", "Ca"], "positions_angstrom": [[12.778, 6.178, 5.5], [5.439, 0.257, 5.5], [0.724, 0.257, 5.5], [13.823, 3.217, 5.5], [9.108, 3.217, 5.5], [4.393, 3.217, 5.5], [6.484, -2.703, 5.5], [8.063, 6.178, 5.5], [10.154, 0.257, 5.5], [4.179, -1.853, 5.573], [7.848, 1.108, 5.573], [3.134, 1.108, 5.573], [16.233, 4.068, 5.573], [11.518, 4.068, 5.573], [6.803, 4.068, 5.573], [8.894, -1.853, 5.573], [10.473, 7.028, 5.573], [12.564, 1.108, 5.573], [1.791, -1.031, 5.987], [5.46, 1.929, 5.987], [7.551, -3.991, 5.987], [13.845, 4.89, 5.987], [9.13, 4.89, 5.987], [11.221, -1.031, 5.987], [6.506, -1.031, 5.987], [14.89, 1.929, 5.987], [10.175, 1.929, 5.987], [2.906, -0.637, 7.416], [6.576, 2.323, 7.416], [8.667, -3.598, 7.416], [14.961, 5.283, 7.416], [10.246, 5.283, 7.416], [12.336, -0.637, 7.416], [7.622, -0.637, 7.416], [16.006, 2.323, 7.416], [11.291, 2.323, 7.416], [12.569, 6.103, 7.844], [5.23, 0.182, 7.844], [0.515, 0.182, 7.844], [13.614, 3.142, 7.844], [8.899, 3.142, 7.844], [4.184, 3.142, 7.844], [6.275, -2.778, 7.844], [7.854, 6.103, 7.844], [9.945, 0.182, 7.844], [3.914, -1.948, 8.146], [7.583, 1.013, 8.146], [2.868, 1.013, 8.146], [15.968, 3.973, 8.146], [11.253, 3.973, 8.146], [6.538, 3.973, 8.146], [8.629, -1.948, 8.146], [10.208, 6.934, 8.146], [12.298, 1.013, 8.146], [4.936, -1.585, 9.631], [8.604, 1.376, 9.606], [3.891, 1.375, 9.616], [5.985, -4.546, 9.613], [12.285, 4.333, 9.618], [7.558, 4.336, 9.613], [9.648, -1.584, 9.613], [11.24, 7.293, 9.621], [13.33, 1.374, 9.617], [2.58, -0.763, 9.955], [6.239, 2.215, 9.939], [8.338, -3.711, 9.945], [14.634, 5.166, 9.957], [9.923, 5.169, 9.916], [12.007, -0.745, 9.931], [7.285, -0.749, 9.944], [15.683, 2.196, 9.942], [10.97, 2.209, 9.898], [12.267, 5.985, 10.336], [4.92, 0.07, 10.343], [0.217, 0.067, 10.33], [13.315, 3.028, 10.33], [8.579, 3.034, 10.317], [3.871, 3.042, 10.328], [5.966, -2.876, 10.34], [7.545, 5.988, 10.327], [9.626, 0.072, 10.316], [13.297, 6.339, 11.833], [5.976, 0.464, 11.818], [1.281, 0.442, 11.819], [14.38, 3.39, 11.836], [9.66, 3.408, 11.763], [4.912, 3.426, 11.813], [7.019, -2.503, 11.811], [8.596, 6.346, 11.82], [10.696, 0.462, 11.81], [4.628, -1.684, 12.183], [8.351, 1.295, 12.072], [3.628, 1.288, 12.095], [5.734, -4.639, 12.068], [11.976, 4.196, 12.106], [7.271, 4.219, 12.108], [9.358, -1.651, 12.091], [10.93, 7.203, 12.133], [13.051, 1.272, 12.129], [2.278, -0.882, 12.418], [5.957, 2.139, 12.392], [8.07, -3.811, 12.401], [14.353, 5.044, 12.423], [9.675, 5.065, 12.31], [11.741, -0.817, 12.351], [6.994, -0.832, 12.414], [15.41, 2.078, 12.396], [10.719, 2.126, 12.271], [15.515, 0.02, 14.576], [10.853, 1.456, 14.706], [13.25, -5.122, 14.6], [19.634, 3.463, 14.655], [15.161, 3.518, 14.613], [19.676, 0.094, 14.568], [22.453, 6.655, 14.552], [24.903, 0.508, 14.541], [16.476, -2.197, 17.791], [12.738, -0.919, 17.802], [8.745, -0.056, 17.703], [21.685, 0.585, 17.714], [17.54, 1.568, 17.695], [13.515, 2.778, 17.82], [22.457, 4.305, 17.878], [18.607, 5.199, 18.039], [15.083, 0.293, 20.611], [11.154, 1.403, 20.611], [14.032, -3.407, 20.611], [20.062, 2.883, 20.611], [16.134, 3.993, 20.611], [19.011, -0.817, 20.611], [21.113, 6.584, 20.611], [23.99, 1.773, 20.611], [16.521, -2.112, 23.385], [12.593, -1.002, 23.385], [8.665, 0.108, 23.385], [21.5, 0.478, 23.385], [17.572, 1.588, 23.385], [13.644, 2.698, 23.385], [22.551, 4.178, 23.385], [18.623, 5.288, 23.385]]}, "structure_relaxed_by_DFT": {"cell_angstrom": [[6.805, -5.921, 0.0], [11.009, 8.881, 0.0], [0.0, 0.0, 28.885]], "elements": ["B", "B", "B", "B", "B", "B", "B", "B", "B", "Sc", "Sc", "Sc", "Sc", "Sc", "Sc", "Sc", "Sc", "Sc", "B", "B", "B", "B", "B", "B", "B", "B", "B", "B", "B", "B", "B", "B", "B", "B", "B", "B", "Sc", "Sc", "Sc", "Sc", "Sc", "Sc", "Sc", "Sc", "Sc", "B", "B", "B", "B", "B", "B", "B", "B", "B", "B", "B", "B", "B", "B", "B", "B", "B", "B", "Sc", "Sc", "Sc", "Sc", "Sc", "Sc", "Sc", "Sc", "Sc", "B", "B", "B", "B", "B", "B", "B", "B", "B", "B", "B", "B", "B", "B", "B", "B", "B", "B", "Sc", "Sc", "Sc", "Sc", "Sc", "Sc", "Sc", "Sc", "Sc", "B", "B", "B", "B", "B", "B", "B", "B", "B", "Ca", "Ca", "Ca", "Ca", "Ca", "Ca", "Ca", "Ca", "Ca", "Ca", "Ca", "Ca", "Ca", "Ca", "Ca", "Ca", "Ca", "Ca", "Ca", "Ca", "Ca", "Ca", "Ca", "Ca", "Ca", "Ca", "Ca", "Ca", "Ca", "Ca", "Ca", "Ca"], "positions_angstrom": [[12.778, 6.178, 5.5], [5.439, 0.257, 5.5], [0.724, 0.257, 5.5], [13.823, 3.217, 5.5], [9.108, 3.217, 5.5], [4.393, 3.217, 5.5], [6.484, -2.703, 5.5], [8.063, 6.178, 5.5], [10.154, 0.257, 5.5], [4.179, -1.853, 5.573], [7.848, 1.108, 5.573], [3.134, 1.108, 5.573], [16.233, 4.068, 5.573], [11.518, 4.068, 5.573], [6.803, 4.068, 5.573], [8.894, -1.853, 5.573], [10.473, 7.028, 5.573], [12.564, 1.108, 5.573], [1.791, -1.031, 5.987], [5.46, 1.929, 5.987], [7.551, -3.991, 5.987], [13.845, 4.89, 5.987], [9.13, 4.89, 5.987], [11.221, -1.031, 5.987], [6.506, -1.031, 5.987], [14.89, 1.929, 5.987], [10.175, 1.929, 5.987], [2.906, -0.637, 7.416], [6.576, 2.323, 7.416], [8.667, -3.598, 7.416], [14.961, 5.283, 7.416], [10.246, 5.283, 7.416], [12.336, -0.637, 7.416], [7.622, -0.637, 7.416], [16.006, 2.323, 7.416], [11.291, 2.323, 7.416], [12.569, 6.103, 7.844], [5.23, 0.182, 7.844], [0.515, 0.182, 7.844], [13.614, 3.142, 7.844], [8.899, 3.142, 7.844], [4.184, 3.142, 7.844], [6.275, -2.778, 7.844], [7.854, 6.103, 7.844], [9.945, 0.182, 7.844], [3.914, -1.948, 8.146], [7.583, 1.013, 8.146], [2.868, 1.013, 8.146], [15.968, 3.973, 8.146], [11.253, 3.973, 8.146], [6.538, 3.973, 8.146], [8.629, -1.948, 8.146], [10.208, 6.934, 8.146], [12.298, 1.013, 8.146], [4.947, -1.581, 9.615], [8.609, 1.378, 9.6], [3.898, 1.381, 9.608], [5.992, -4.542, 9.602], [12.292, 4.338, 9.609], [7.565, 4.338, 9.6], [9.655, -1.581, 9.604], [11.25, 7.295, 9.609], [13.337, 1.379, 9.607], [2.601, -0.755, 9.924], [6.26, 2.218, 9.916], [8.357, -3.706, 9.915], [14.652, 5.17, 9.923], [9.939, 5.172, 9.881], [12.027, -0.741, 9.907], [7.308, -0.742, 9.917], [15.703, 2.207, 9.912], [10.984, 2.216, 9.87], [12.276, 5.988, 10.32], [4.929, 0.078, 10.329], [0.226, 0.072, 10.321], [13.318, 3.034, 10.326], [8.592, 3.038, 10.312], [3.877, 3.049, 10.32], [5.978, -2.874, 10.32], [7.551, 5.99, 10.318], [9.633, 0.078, 10.317], [13.338, 6.356, 11.756], [6.005, 0.472, 11.748], [1.311, 0.456, 11.755], [14.411, 3.404, 11.772], [9.694, 3.422, 11.703], [4.95, 3.444, 11.745], [7.052, -2.493, 11.741], [8.642, 6.36, 11.738], [10.734, 0.481, 11.738], [4.649, -1.68, 12.165], [8.373, 1.303, 12.078], [3.652, 1.297, 12.087], [5.758, -4.634, 12.046], [11.985, 4.201, 12.133], [7.298, 4.223, 12.103], [9.382, -1.642, 12.098], [10.959, 7.21, 12.13], [13.083, 1.285, 12.12], [2.308, -0.866, 12.362], [5.973, 2.14, 12.363], [8.077, -3.806, 12.364], [14.38, 5.048, 12.366], [9.696, 5.075, 12.255], [11.754, -0.807, 12.324], [7.006, -0.832, 12.353], [15.441, 2.091, 12.341], [10.752, 2.14, 12.226], [15.639, 0.068, 14.562], [10.993, 1.256, 14.656], [13.18, -5.223, 14.538], [19.63, 3.495, 14.605], [15.26, 3.51, 14.601], [19.918, 0.206, 14.511], [22.593, 6.581, 14.528], [24.966, 0.528, 14.507], [16.492, -2.232, 17.694], [12.755, -0.882, 17.762], [8.74, -0.091, 17.613], [21.777, 0.588, 17.646], [17.593, 1.574, 17.614], [13.545, 2.795, 17.73], [22.447, 4.299, 17.778], [18.615, 5.185, 17.944], [15.104, 0.299, 20.509], [11.176, 1.409, 20.509], [14.053, -3.402, 20.509], [20.083, 2.889, 20.509], [16.155, 3.999, 20.509], [19.032, -0.811, 20.509], [21.134, 6.59, 20.509], [24.011, 1.779, 20.509], [16.542, -2.106, 23.283], [12.614, -0.996, 23.283], [8.686, 0.114, 23.283], [21.522, 0.484, 23.283], [17.593, 1.594, 23.283], [13.665, 2.704, 23.283], [22.572, 4.184, 23.283], [18.644, 5.294, 23.283]]}, "work_of_adhesion_is_capped": "The calculated work to part is larger than the metal's own work of cohesion, so the work of adhesion is the latter. The work to part is the interface's, and a margin of under about 0.1 J/m² doesn't settle which would break first.", "notes_on_the_results": {"warnings": ["The first layer's atoms have moved sideways against one another by 1.2 Å in rms, so that layer has turned or rearranged under the rest of the film, and the results are for that structure. In PET-MAD this placing takes 1.67 J/m² to part, against a median of 1.66 for all 16."]}, "run_times": ["search of a film's placings with PET-MAD (140 atoms): 85 s on 16 vCPUs (Intel Xeon).", "r²SCAN+rVV10 relaxation of a slab, 5 runs (32 to 140 atoms): 19 to 574 s each on 16 vCPUs (AMD EPYC)."]}